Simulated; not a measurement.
{"formula": "DyMoO4Cl", "space_group": "C2/m", "property": "large polarons", "method": {"name": "r²SCAN, by Fröhlich's model and Feynman's solution of it, from the band masses, the Born charges and the vibrations at Γ", "program": "our DFT code", "known_error": "In our tests on six simple semiconductors and halides, the electrons' coupling lay within 20% of the value that follows from measurements in five (listed by Devreese, arXiv:cond-mat/0004497) and was half of it in CuCl (whose measured phonon we took from memory), and holes, edges of d or f bands and compounds of Pb, Bi or Po weren't tested; none of those tests used our PAW files with 4f in the core."}, "notes": ["With 4f held in the core, the band edges are those of the other electrons, and the real crystal may have a 4f level between them.", "Masses are in electron masses, at the polar phonons' energy from each band edge, and α is the Fröhlich coupling. The model leaves out short-range forces, which can trap a carrier whatever its α.", "Here k is in the reciprocal vectors of the cell that is given.", "The remaining notes are on the crystal's structure and ground state.", "Dy is calculated as trivalent, with its 4f electrons held in the core, so their moment and levels are left out. Its PAW file is pslibrary's, regenerated with an added f projector that was set by agreement with VASP.", "The gap in r²SCAN is usually too narrow, but the 4f levels that are left out, above all Pr's and Tb's, can really lie inside a wide gap, and make the real one narrower still."], "caution": "Some of these results are doubtful; see the notes after them.", "values": {"electron_frohlich_coupling": 3.81, "electron_polaron_binding_meV": 190, "electron_polaron_mass_m_e": 3.6, "hole_frohlich_coupling": null, "hole_polaron_binding_meV": null, "hole_polaron_mass_m_e": null, "mean_longitudinal_polar_phonon_meV": 47}, "structure": {"cell": {"a": 10.223, "b": 7.224, "c": 6.82, "beta": 107.25}, "sites": [["Dy", "4i", 0.2229, 0, 0.1105], ["Mo", "4i", 0.3625, 0, 0.7315], ["O", "4i", 0.2953, 0, 0.4654], ["O", "4i", 0.4584, 0, 0.2007], ["O", "8j", 0.1997, 0.3106, 0.1529], ["Cl", "4i", 0.0092, 0, 0.7636]], "relaxed_in": "r²SCAN", "starting_structure": "a calculated one from the Materials Project"}, "ground_state": {"method": "r²SCAN", "program": "our DFT code", "energy_above_hull_meV_per_atom": 0, "magnetic_order_without_4f_moments": "none"}, "notes_on_the_results": {"notes": ["ε∞ is 3.51 and ε₀ is 9.01, and 1/ε∞ − 1/ε₀, as a mean over directions, is 0.174. The longitudinal polar modes that screen most lie between 23 and 122 meV. One mean stands for them only roughly.", "Electrons, at the zone-boundary point k = (0, 0, 0.5): the conductivity mass is 1.5, and α uses ⟨√m⟩² = 1.5. Summed over the polar modes, α is 3.81, and with a mean phonon of 47 meV the length √(ħ/2mω) is 7.4 Å. The polaron is bound by 190 meV, and its mass is 3.6.", "Holes, at the zone-boundary point k = (0.5, 0.5, 0): the conductivity mass is 1.5, and α uses ⟨√m⟩² = 4.0. Summed over the polar modes, α is 6.37, and with a mean phonon of 47 meV the length √(ħ/2mω) is 4.5 Å. The polaron is bound by 337 meV, and its mass is 300. With the band's anisotropy, the coupling is taken to add to the polaron's mass as α = 11.10 would in a round band. By direction and band, the masses run from about 0.58 to 41 or more, so one mass stands for them only roughly. The polaron's binding and mass are unsure, since so strongly coupled a carrier may well trap itself and hop, which a large polaron's model doesn't describe. None of these numbers for the holes counts as a value, since in r²SCAN another valley at Γ, or a flat stretch of the band, lies within 0.05 eV of their edge, and the model leaves that out."]}, "run_times": {"this_property": ["Our DFT code, r²SCAN DFPT Γ-point phonons, permittivity and Born charges with their ground state (14 atoms, 48 k-points): 9.4 min on 16 vCPUs (Intel Xeon).", "Our DFT code, r²SCAN single point with band energies, 2 runs (14 atoms, 48 k-points): 9 s (bands at 105 k-points) and 10 s (bands at 189 k-points) on 16 vCPUs (Intel Xeon).", "Our DFT code, r²SCAN single point with band energies, 3 runs (14 atoms, 48 k-points): from 18 s (bands at 22 k-points) to 26 s (bands at 50 k-points) on 4 vCPUs (Intel Xeon), summing to 68 s.", "Together these used 2.7 vCPU-hours."]}}